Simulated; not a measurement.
{"what": "Modifying a surface, as before an etch: OH replaced by Cl, on hydroxylated monoclinic ZrO₂(-111), with 4.5 bridging OH per nm²", "coverage": "2 exchanges in the cell, which is 1.5 per nm², or 2/3 for each (1×1) cell of the unreconstructed face", "series": "The coverage changes, through 1, 2, 4 and 6 in the cell.", "method": "Plane-wave PAW DFT in our DFT code, with a smooth cutoff centred on 570 eV, a Γ-centred 2×2 mesh, a dipole correction, and Gaussian smearing of 0.02 eV, extrapolated to zero. Slabs and gases were relaxed in r²SCAN+rVV10. RPBE, rev-vdW-DF2 and HSE06 are single points on the r²SCAN+rVV10 structures and lattice, and of those only rev-vdW-DF2 has dispersion. The cell keeps the untreated lattice, so a modified layer can be strained. Energies have no zero-point, thermal or spin–orbit terms, and none is a barrier. Each slab's energy had a search for lower electronic states, spin-polarised ones included (a lighter one in HSE06). Each gas is the lowest of a few shapes, in each functional's own lowest spin, which needn't be the measured ground state.", "starting_surface": "Zr₃₆H₁₂O₇₈, over 133.1 Å². The slab was cut from the bulk crystal, with 3 trilayers, of which the lowest is held. Water was split on it, at places that were sought with the learned potential PET-MAD and ranked in r²SCAN+rVV10. Its back has the same ending, which is held too. Every OH bridges two Zr, whereas half of those on the like face of HfO₂ are terminal, so the two differ in their sites as well as their cation.", "search": "Basin hopping with short anneals, on the learned potentials PET-MAD-XS and PET-MAD-S (1.6), which have no spin, tried 5,076 structures, with the added atoms on the surface, in its bonds and beneath it. The lowest structures on like materials and with other added elements were also tried here, first on a learned potential. The surface's own atoms could move, but none was added or lost beyond the exchange, which fixes only the net composition. A structure didn't count if a molecule had come off (but for a hydride that hydrogen bonds hold), if two like added atoms had bonded, if one lay among the held atoms, or if it stood over 6 Å above the starting top. DFT calculated 16 of them and relaxed 16, with PET-MAD-S choosing the optimiser's steps. The lowest in this cell needn't be the real surface's form, nor one that it can reach.", "known_errors": "This surface's values haven't been checked against measurements. On elemental metals, r²SCAN+rVV10 overbound 14 measured adatoms by a mean 12% of their bonds (0.41 eV), and RPBE erred by 5%. Against nine measured enthalpies of reactions among main-group gases, the bare electronic energies were off by a mean 2% (0.16 eV) in r²SCAN+rVV10, 8% in RPBE, 5% in rev-vdW-DF2 and 2% in HSE06. Against four of tungsten's fluorides, which also lack spin–orbit coupling, r²SCAN+rVV10 overbound by a mean 7% (0.9 eV). Removal energies haven't been checked against measurements, and aren't etch rates. They can jump by several eV between coverages, with how well the hole heals. Of about 1,600 whose remaining atoms another calculation also reached, a fifth were over 10% lower with the rest in its lowest known form. RPBE's removal energies can be far below the others'. In one test each on Si, TiN and HfO₂, relaxing the slabs in RPBE at its own volume raised them by 1, 5 and 19% (up to 0.65 eV), which closed under a fifth of that difference. A second search, twice as hard and from another seed, ended over 0.05 eV a cell above or below the first in 3 of 78 plain overlayers, and in 33 of 76 rebuilt layers. Those 33 differed by a median 3% of the mean reaction energy (0.04 eV), and four by over 10%. On the same structures and one k-point, VASP differed from our DFT code by a mean 0.7% in both 173 reaction energies (0.01 eV) and 100 removal energies (0.03 eV).", "lowest_structure_in_r²SCAN+rVV10": "The added atoms lie on the surface, and break none of its back bonds.", "reaction_energies_eV (negative is downhill)": [{"reaction": "OH(surface) + HCl(g) → Cl(surface) + H₂O(g)", "mean_from_the_starting_surface": {"r²SCAN+rVV10": -0.62, "RPBE": -0.52, "rev-vdW-DF2": -0.56, "HSE06": -0.63}, "methods_on_its_sign": "they agree", "mean_from_1_to_2_in_the_cell": {"r²SCAN+rVV10": -0.61, "RPBE": -0.49, "rev-vdW-DF2": -0.54, "HSE06": -0.61}}, {"reaction": "OH(surface) + 1/2 Cl₂(g) → Cl(surface) + 1/2 O₂(g) + 1/2 H₂(g)", "mean_from_the_starting_surface": {"r²SCAN+rVV10": 0.9, "RPBE": 0.94, "rev-vdW-DF2": 1.0, "HSE06": 1.01}, "methods_on_its_sign": "they agree"}], "the_modified_layer": {"about": "All in r²SCAN+rVV10, as means over each group. For the surface's own atoms, two numbers are the values before and after the modification. Bonds are judged by distance. A back bond joins two of the starting surface's atoms, other than H and terminal groups, and counts as broken once it's 25% longer or another atom has gone into it. ICOHP (more negative for a stronger covalent bond, and not a bond energy) and the bond order ICOBI come from our DFT code's own, still provisional projection, and compare only between bonds of the same elements. Bader's charges are left out where their basins are in doubt. Löwdin's depend on the projection, and show only trends.", "added_atoms": [{"atoms": "2 Cl, bonded to 1 Zr", "height_over_those_Å": 2.25, "Bader_charge_e": -0.74, "Löwdin_charge_e": -0.45, "Cl–Zr": {"length_Å": 2.599, "ICOHP_eV": -3.2, "ICOBI": 0.51}}], "lowest_and_highest_added_atom_over_the_starting_top_Å": [0.11, 0.11], "mean_distance_to_the_nearest_like_added_atom_Å": {"Cl": 6.7}, "the_surface's_atoms": [{"atoms": "2 Zr, bonded to 1 Cl of the added atoms", "rise_Å": -0.04, "Bader_charge_e": [2.67, 2.64], "change_of_Löwdin_charge_e": -0.06, "back_bonds_an_atom": {"before": 7.0, "kept": 6.0, "lost_in_the_exchange": 1.0}, "kept_back_bonds": {"to": "O", "length_Å": [2.177, 2.165], "ICOHP_eV": [-3.87, -3.98], "ICOBI": [0.515, 0.529]}}], "broken_back_bonds_in_the_cell": 0}, "levels_eV": {"about": "The edges are the highest filled and lowest empty levels on the mesh, from the vacuum over the top face. The whole slab's are often states of its untreated back, so the upper half's take only levels with a third or more of their weight above about the starting slab's middle, and can jump by 1 eV or more as a level crosses that share. They are a thin slab's, which may be surface states, and aren't the bulk's ionisation energy or electron affinity.", "edges": {"r²SCAN+rVV10": {"before": {"whole_slab": [-6.5, -2.13], "upper_half": [-6.5, -2.13]}, "after": {"whole_slab": [-7.0, -2.71], "upper_half": [-7.0, -2.71]}}, "HSE06": {"before": {"whole_slab": [-7.2, -1.72], "upper_half": [-7.2, -1.72]}, "after": {"whole_slab": [-7.65, -2.31], "upper_half": [-7.65, -2.31]}}}, "rise_of_the_vacuum_level_over_the_held_atoms'_potential": {"r²SCAN+rVV10": 0.57, "RPBE": 0.58, "rev-vdW-DF2": 0.55, "HSE06": 0.58}}, "other_structures": {"others_that_r²SCAN+rVV10_relaxed_to_within_0.01_to_0.2_eV_a_cell": 2, "some_with_other_sites_or_bonds (which needn't be the next lowest)": [{"r²SCAN+rVV10_energy_above_this_one_eV_a_cell": 0.07, "added_atoms": "2 Cl bonded to 1 Zr. Broken bonds of the surface's own: 1. New ones: 1."}]}, "structure": {"about": "Relaxed in r²SCAN+rVV10, in Cartesian Å, and without its 80 deepest atoms.", "cell": [[11.97, 0.0, 0.0], [-4.981, 11.115, 0.0], [0.0, 0.0, 30.0]], "added": ["Cl -3.16 10.75 12.54", "Cl 2.41 7.03 12.53"], "others": ["H 0.38 2.04 12.50", "H 8.22 3.92 12.44", "H 1.01 9.37 12.44", "H 7.26 6.87 12.32", "O 8.67 3.19 12.01", "O 6.75 6.30 11.74", "O 0.39 2.62 11.73", "O 1.08 10.01 11.72", "O -2.33 5.52 11.11", "O 4.06 9.15 11.06", "O 3.38 1.79 11.06", "O 4.13 5.32 10.90", "O -1.51 9.02 10.89", "O 5.86 1.55 10.82", "O 6.53 8.92 10.80", "O 9.85 1.54 10.79", "Zr -1.34 3.59 10.77", "O 0.13 5.25 10.76", "Zr 5.06 7.28 10.72", "Zr -0.57 11.03 10.71", "Zr 4.60 3.34 10.39", "Zr -1.07 7.04 10.35", "Zr 5.28 10.70 10.35", "Zr 7.78 2.10 10.33", "Zr 2.05 5.79 10.29", "Zr -3.55 9.51 10.28", "O 6.59 3.93 10.24", "Zr 1.53 1.79 10.08", "Zr 2.23 9.18 10.07", "O 0.24 0.19 10.04", "O 0.88 7.63 10.02", "Zr 7.88 5.50 10.02", "O 8.11 0.06 9.69", "O 2.46 3.79 9.69", "O -3.19 7.50 9.67", "O -2.30 11.08 9.45", "O 3.33 7.35 9.45", "O 9.01 3.68 9.39", "O -0.20 2.90 9.19", "O 0.50 10.35 9.17", "O 6.13 6.59 9.17", "O 4.55 2.91 8.45"]}, "run_times": ["r²SCAN+rVV10 relaxation of the starting surface in our DFT code, with other functionals' single points (126 atoms): 609 s on 16 vCPUs (AMD EPYC).", "r²SCAN+rVV10 relaxations of a gas in our DFT code, with other functionals' single points, 5 runs (2 to 3 atoms): 29 to 800 s each on 8 vCPUs (AMD EPYC).", "r²SCAN+rVV10 relaxations with the treatment undone, in our DFT code (126 atoms): 436 s on 16 vCPUs (AMD EPYC).", "HSE06 single points in our DFT code, from r²SCAN+rVV10's states, 2 runs (124 to 126 atoms): 53 to 54 s each on one H200.", "basin hopping on the learned potentials PET-MAD-XS and PET-MAD-S (1.6), 2 runs (124 atoms): 1,436 to 1,656 s each on 16 vCPUs (AMD EPYC).", "r²SCAN+rVV10 relaxations of a coverage's candidates in our DFT code, with other functionals' single points (124 atoms): 2,254 s on 16 vCPUs (AMD EPYC).", "relaxations with a learned potential, and not DFT, 2 runs (124 atoms): 2 s each on one shared H100.", "a look for atoms to remove, on the learned potential PET-MAD-S (1.6): 1 s on 16 vCPUs (AMD EPYC)."]}